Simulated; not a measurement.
{"formula": "Sc4O4Se3", "space_group": "Amm2", "property": "dielectric response", "method": {"name": "r²SCAN perturbation theory, at 0 K", "program": "dft", "known_error": "In our tests against measurements, in r²SCAN, electronic permittivities over 5, in transition metals' compounds, were typically 16% too high (12 crystals)."}, "notes": ["In our tests on crystals that have gaps under 1.5 eV and no Pb or Bi, the electronic permittivity was up to 40% off.", "The indices and the reflectance, at normal incidence, hold well below the gap and above the vibrations, and the polarisability is by Clausius and Mossotti's relation. A single permittivity is a mean over directions, and the single index and the reflectance follow from the mean electronic permittivity. The principal indices are listed lowest first, and the birefringence is their spread.", "Tensors have x along a and y in the plane of a and b, and a Born tensor is that of the atom at its site's listed position, with a row for each direction of the field. An element's sites are numbered in the structure's order.", "The listed frequencies are harmonic, at Γ and transverse, with each degenerate set given once, and a negative one is imaginary. Stability away from Γ wasn't calculated."], "caution": "Some of these results are doubtful; see the notes after them.", "values": {"static_permittivity": null, "electronic_permittivity": 11.5, "ionic_permittivity": null, "refractive_index": 3.39, "principal_refractive_indices": [2.446, 2.695, 4.607], "birefringence": 2.162, "reflectance_below_the_gap": 0.296, "electronic_polarisability_Å3_per_formula_unit": 31.2, "static_permittivity_tensor": null, "electronic_permittivity_tensor": [[21.2, 0, 0], [0, 7.27, 0], [0, 0, 5.98]], "born_charges_e": [{"site": "Sc1", "mean": 4.18, "tensor": [[3.74, 0, 0], [0, 4.77, 0], [0, 0, 4.03]]}, {"site": "Sc2", "mean": 4.15, "tensor": [[3.37, 0, 0], [0, 4.86, 0], [0, 0, 4.21]]}, {"site": "Sc3", "mean": 4.21, "tensor": [[4.0, 0, 0.19], [0, 4.76, 0], [0.3, 0, 3.86]]}, {"site": "O1", "mean": -2.88, "tensor": [[-2.55, 0, 0], [0, -3.33, 0], [0, 0, -2.76]]}, {"site": "O2", "mean": -2.83, "tensor": [[-2.81, 0, 0], [0, -3.07, 0], [0, 0, -2.6]]}, {"site": "O3", "mean": -2.9, "tensor": [[-2.93, 0, -0.41], [0, -3.1, 0], [-0.33, 0, -2.69]]}, {"site": "Se1", "mean": -4.03, "tensor": [[-7.38, 0, 0], [0, -2.65, 0], [0, 0, -2.04]]}, {"site": "Se2", "mean": -0.6, "tensor": [[1.74, 0, -0.85], [0, -1.94, 0], [0.45, 0, -1.59]]}], "infrared_active_frequencies_cm-1": [-25, 51, 91, 106, 113, 156, 156, 179, 192, 205, 224, 230, 241, 279, 286, 326, 335, 377, 392, 395, 400, 460, 462, 511, 525, 539, 547], "permittivity_that_each_adds": null, "other_optical_frequencies_cm-1": [102, 194, 453], "highest_polar_longitudinal_frequency_cm-1": 596}, "structure": {"cell": {"a": 8.048, "b": 3.58, "c": 11.667}, "sites": [["Sc", "2a", 0, 0, 0.0093], ["Sc", "2b", 0.5, 0, 0], ["Sc", "4c", 0.2411, 0, 0.3462], ["O", "2a", 0, 0, 0.4236], ["O", "2b", 0.5, 0, 0.4063], ["O", "4c", 0.246, 0, 0.9388], ["Se", "2a", 0, 0, 0.6968], ["Se", "4c", 0.3492, 0, 0.6712]], "relaxed_in": "r²SCAN", "starting_structure": "a calculated one, made by putting other elements into a structure from the Materials Project or the Crystallography Open Database and relaxing it with the learned potential PET-OMat"}, "ground_state": {"method": "r²SCAN", "program": "dft", "energy_above_hull_meV_per_atom": 49, "magnetic_order": "none"}, "notes_on_the_results": {"notes": ["The least direct gap is only 0.92 eV in r²SCAN, whose gaps are usually too narrow, so the electronic permittivity and the figures that grow with it may be too large. In our tests r²SCAN's ε∞ was 7% above measurement in GaAs, but 29% in Cu₂O, whose band edge has d states.", "The static permittivity is too unsure to count as a result. A vibration at Γ is imaginary, at 25i cm⁻¹, so in r²SCAN the crystal would distort, unless zero-point motion or heat holds it. The ions' response holds only at a minimum. Moving the atoms along the vibration at 25i cm⁻¹ would lower the space group to Pm. From the electrons and the real vibrations alone, the static permittivity would be 64.8 along a, 28.6 along b and 18.3 along c, with a mean of 37.2. That leaves out a polar vibration that came out imaginary or at zero, so a real crystal's value may be far higher for a field along that vibration's dipole.", "The lowest optical vibration's kinetic energy is 96% Se, and the highest one's 88% O and 11% Sc.", "By site, the lowest vibration's kinetic energy is 76% Se1 and 21% Se2.", "The remaining notes are on the crystal's structure and ground state.", "At its size, the gap in r²SCAN is typically 20 to 40% too narrow, by our tests, and can be under half the real one."]}, "run_times": {"this_property": ["r²SCAN DFPT Γ-point phonons, permittivity and Born charges with their ground state (11 atoms, 144 k-points, 864-point k-mesh for the density and further k-points of its own for the field's response): 1.7 min on 16 vCPUs (AMD EPYC).", "r²SCAN DFPT Γ-point phonons with their ground state (11 atoms, 576 k-points): 7 s on one H100 GPU.", "Together these used 27 vCPU-minutes and 7 s of an H100."]}}